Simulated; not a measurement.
{"formula": "NbB", "space_group": "Cmcm", "property": "Bader charges", "method": {"name": "r²SCAN, with Bader's analysis of the density", "program": "our DFT code", "known_error": "In our tests on over 100 crystals, our DFT code's and VASP's mean charges of an element differed by 0.01 e in the median, and by about 0.3 e at most, in perchlorates, where our DFT code's match a calculation with all the electrons."}, "notes": ["A Bader charge is not an oxidation state: in a salt it's usually smaller, and in an alloy it also counts how the atoms share the space.", "Our own script averages the atoms' charges, and gives any maximum of the density on a bond between two like atoms of a non-metal or metalloid to those atoms.", "Electrons between the atoms, as in an electride, count as an atom's unless the density has a maximum there."], "structure": {"cell": {"a": 3.299, "b": 8.744, "c": 3.166}, "sites": [["Nb", "4c", 0, 0.1453, 0.25], ["B", "4c", 0, 0.4417, 0.25]], "relaxed_in": "r²SCAN", "starting_structure": "a measured one from the Crystallography Open Database"}, "values": {"mean_charges_e": {"Nb": 1.08, "B": -1.08}, "mean_basin_volumes_Å3": {"Nb": 13.0, "B": 9.8}}, "ground_state": {"method": "r²SCAN", "program": "our DFT code", "energy_above_hull_meV_per_atom": 0, "magnetic_order": "none"}, "run_times": {"this_property": ["Our DFT code, r²SCAN single point with Bader charges (4 atoms, 4,400 k-points): 22 s on 4 vCPUs (Intel Xeon)."]}}